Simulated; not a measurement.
{"formula": "YCuSnTeSe2", "space_group": "Cmcm", "property": "relaxed structure and formation energy", "method": {"name": "r²SCAN+rVV10", "program": "dft"}, "notes": ["A learned potential took the relaxation's first steps, and DFT finished it. No distortion of lower symmetry was looked for, except any that an order of spins or orbitals brings, so the crystal may be unstable against one.", "The values with spin–orbit coupling rest on a further run, with no atom moved. All the others leave it out.", "The hull is built from a list of measured and predicted phases of these elements, in the same method. Most of those were relaxed by a learned potential and then loosely by DFT, which in a few left the potential's cell as it was.", "In our tests the cohesive energies of 22 transition metals missed by 0.4 eV per atom on average, and a compound carries its elements' errors in proportion.", "Our list of phases has no other structure of this formula, so none was compared.", "r²SCAN+rVV10 puts Cu's and Ag's filled d levels too high, so such a compound's gap is typically 0.6 to 1.1 eV too narrow, and can close."], "caution": "Some of these results are doubtful; see the notes after them.", "values": {"formation_energy_eV_per_atom": -0.971, "energy_above_hull_meV_per_atom": 88, "cohesive_energy_eV_per_atom": 4.28, "band_gap_eV": 0.54, "gap_is_direct": false, "least_direct_gap_eV": 1.13, "density_g_per_cm3": 6.07, "volume_Å3_per_atom": 25.39, "magnetic_order": "none", "formation_energy_with_spin_orbit_eV_per_atom": -0.963, "band_gap_with_spin_orbit_eV": 0.48, "least_direct_gap_with_spin_orbit_eV": 1.08, "dimensions_of_bonding": 3, "is_polar": false, "nearest_neighbours_Å": {"Cu–Se": 2.45, "Cu–Te": 2.65, "Y–Se": 2.86, "Sn–Se": 3.04}, "neighbours": {"Y": "4 Se at 2.86 Å and 2 Te at 3.05 Å [YSe₄Te₂ octahedron]", "Cu": "2 Se at 2.45 Å, 2 Te at 2.65 Å and 2 Sn at 3.22 Å [CuSe₂Te₂ tetrahedron, angles 100 to 112°]", "Sn": "4 Se at 3.04 Å, 2 Cu at 3.22 Å and 2 Te at 3.27 Å [SnSe₄Te₂ trigonal prism]", "Te": "2 Cu at 2.65 Å (100° apart), 2 Y at 3.05 Å and 2 Sn at 3.27 Å", "Se": "1 Cu at 2.45 Å, 2 Y at 2.86 Å and 2 Sn at 3.04 Å"}, "shortest_distances_of_other_pairs_Å": {"Y–Cu": 3.46}, "lowest_mixture_of_other_formulas": [{"formula": "Y2Se3", "space_group": "Fddd", "share_of_atoms": 0.417, "formation_energy_eV_per_atom": -2.192, "structure_is_from": "the Materials Project"}, {"formula": "Cu5Sn2Te7", "space_group": "C2", "share_of_atoms": 0.233, "formation_energy_eV_per_atom": -0.16, "structure_is_from": "the Materials Project"}, {"formula": "SnSe", "space_group": "Pnma", "share_of_atoms": 0.167, "formation_energy_eV_per_atom": -0.478, "structure_is_from": "the Materials Project"}, {"formula": "SnTe", "space_group": "Fm-3m", "share_of_atoms": 0.1, "formation_energy_eV_per_atom": -0.283, "structure_is_from": "the Materials Project"}, {"formula": "Cu", "share_of_atoms": 0.083}], "energy_above_that_mixture_meV_per_atom": 88}, "structure": {"cell": {"a": 4.068, "b": 13.52, "c": 11.079}, "sites": [["Y", "4a", 0, 0, 0], ["Cu", "4c", 0, 0.4684, 0.25], ["Sn", "4c", 0, 0.7841, 0.25], ["Te", "4c", 0, 0.0943, 0.25], ["Se", "8f", 0, 0.3626, 0.0706]], "relaxed_in": "r²SCAN+rVV10", "before_relaxation": {"source": "a calculated one from the Open Quantum Materials Database", "space_group": "Cmcm", "cell": {"a": 4.093, "b": 13.791, "c": 11.13}, "sites": [["Y", "4a", 0, 0, 0], ["Cu", "4c", 0, 0.4685, 0.25], ["Sn", "4c", 0, 0.7877, 0.25], ["Te", "4c", 0, 0.0943, 0.25], ["Se", "8f", 0, 0.3634, 0.0684]]}}, "notes_on_the_results": {"notes": ["With a gap as narrow as this crystal's, r²SCAN+rVV10 can put the wrong valley lowest, as it does in Ge.", "Through its 2 Te and 4 Se, Y shares edges with 2 Y, 4 Cu and 2 Sn, and corners with 2 Y (Y–Te–Y 131°) and 8 Sn. Through its 2 Te and 2 Se, Cu shares edges with 4 Y and 3 Sn, and corners with 2 Cu (Cu–Te–Cu 100°) and 2 Sn. Through its 2 Te and 4 Se, Sn shares faces with 2 Sn, edges with 2 Y and 3 Cu, and corners with 8 Y and 2 Cu.", "The formation energy is relative to hcp Y (ferromagnetic in r²SCAN+rVV10, unlike the real metal; the moments lower that metal by about 40 meV per Y atom), fcc Cu, grey Sn, trigonal Te and trigonal Se.", "No moments survive from a start with parallel spins.", "The band gap is indirect, from the zone-boundary point k = (0, 1, 0) to a point near k = (0.37, 1, 0). The least direct gap lies at the zone-boundary point k = (0, 1, 0). Here k is in the reciprocal axes of the conventional cell."], "on_the_method": {"known_error": "On compounds with a large volume per atom in our tests, it missed measured formation enthalpies by 0.06 eV per atom and volumes by 1.7% on average. Its competing phases and elements may have used any of our builds. Put on one zero, their energies agreed within 0.13 meV per atom in nine of ten, but about one magnetic run in fifty ended in another state."}}, "run_times": {"relaxation_and_ground_state": ["The learned potential PET-MAD, first guess at the structure, which DFT may not use (12 atoms): 14 s on 4 vCPUs (AMD EPYC).", "r²SCAN+rVV10 single point, 2 runs (12 atoms): 13 s (48 k-points) and 20 s (40 k-points, spin-polarised) on 4 vCPUs (AMD EPYC).", "r²SCAN+rVV10 single point (12 atoms, 192 k-points): 10 s on 16 vCPUs (AMD EPYC).", "r²SCAN+rVV10 relaxation, 2 runs (12 atoms): 11 s (144 k-points, 2 steps) and 15 s (80 k-points, 8 steps) on 16 vCPUs (AMD EPYC).", "r²SCAN+rVV10 single point with band energies, 2 runs (12 atoms, 80 k-points): 9 s (bands at 27 k-points) and 16 s (bands at 100 k-points) on 16 vCPUs (AMD EPYC).", "r²SCAN+rVV10 single point with band energies, 2 runs (12 atoms, 80 k-points, bands at 10 k-points): 16 to 20 s each on 4 vCPUs (AMD EPYC).", "r²SCAN+rVV10+SOC single point with band energies (12 atoms, 48 k-points, bands at 13 k-points): 19 s on 16 vCPUs (AMD EPYC).", "Together these used 27 vCPU-minutes."]}}